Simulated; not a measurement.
{"formula": "RbAg2ReBr8", "space_group": "P-1", "property": "orbital make-up of the electronic states", "method": {"name": "r²SCAN+rVV10, with Löwdin's projections of the states", "program": "our DFT code", "known_error": "In our tests on 61 crystals, our DFT code and VASP agreed within 0.05 eV on a centre and 1 point on a share nine times in ten, but another choice of orbitals often changes a share by 10 to 60% of itself, and typically moves a centre by 0.1 eV, or by 0.3 for an early metal's d and 0.7 for a metal's p."}, "notes": ["Our DFT code projects the states on free atoms' orbitals, made orthogonal by Löwdin's method, and our own script averages over energy, so counts and shares are approximate.", "A shell's centre is the mean energy of the middle 80% of its filled states, over all its element's atoms, and its marks are the means around their 10% and 90% points. Its count includes its share of the bonds, so a formally empty shell has one too.", "Energies are from the Fermi level, and states are counted down to −12 eV, or −17 for Rb 4p and Br 4p. A shell may have gaps between its marks, so its centre is a mean and needn't be a level. Weight in a distant band can pull a mark far out, and the centre too.", "Densities of states are of both spins, and are converged to about 5%, except beside narrow peaks and in dips. Those at the Fermi level are averaged over about 0.1 eV, so beside a steep edge they take in its tail.", "The empty d shell of Rb isn't projected on, though those of Ca, Sr and Ba are. So the other atoms' figures take in part of that weight, and can read up to about a fifth higher than they would beside one of those three.", "The rest of the states lies in shells that aren't named, such as most elements' outer s, or in no orbital, as between the atoms. Most metals' empty p shells aren't projected on, so their neighbours' counts and shares take in part of that weight.", "These states are calculated without spin–orbit coupling, which would split Br 4p, Rb 4p and Re 5d.", "The remaining notes are on the crystal's structure and ground state.", "Without a U, r²SCAN+rVV10 can turn an insulating oxide or halide with moments into a metal.", "The magnetic orders were compared without spin–orbit coupling, which is strong on Re, and can change which is lowest.", "r²SCAN+rVV10 can give a metal moments that are too large, or that the real one lacks, and can choose the wrong order."], "caution": "The crystal's structure or ground state is in some doubt; see the notes after the results.", "values": {"filled_shells": {"Rb 4p": {"electrons_per_atom": 6.0, "centre_eV": -10.01, "lower_mark_eV": -10.1, "upper_mark_eV": -10.0}, "Ag 4d": {"electrons_per_atom": 9.8, "centre_eV": -2.81, "lower_mark_eV": -4.0, "upper_mark_eV": -1.2}, "Re 5d": {"electrons_per_atom": 5.2, "centre_eV": -3.03, "lower_mark_eV": -4.7, "upper_mark_eV": -0.3}, "Br 4p": {"electrons_per_atom": 5.4, "centre_eV": -2.53, "lower_mark_eV": -4.5, "upper_mark_eV": -0.8}}, "states_at_the_fermi_level_per_eV_per_atom": 0.22, "mean_states_per_eV_per_atom_in_ranges_from_the_fermi_level": {"−1.5 to 0 eV": 0.98, "−0.3 to 0 eV": 0.64, "0 to 0.3 eV": 0.28, "0 to 1.5 eV": 0.094}, "shares_at_the_fermi_level_percent": {"Br 4p": 65, "Re 5d": 18, "Ag 4d": 16, "the rest": 2}, "states_at_the_fermi_level_per_eV_per_atom_of_its_element": {"Ag 4d": 0.21, "Re 5d": 0.47, "Br 4p": 0.21}}, "structure": {"cell": {"a": 6.733, "b": 6.541, "c": 8.204, "alpha": 76.22, "beta": 85.75, "gamma": 85.95}, "sites": [["Rb", "1a", 0, 0, 0], ["Ag", "2i", 0.4792, 0.4955, 0.7652], ["Re", "1g", 0, 0.5, 0.5], ["Br", "2i", 0.0263, 0.5529, 0.7898], ["Br", "2i", 0.1767, 0.83, 0.3842], ["Br", "2i", 0.3283, 0.2867, 0.529], ["Br", "2i", 0.4915, 0.215, 0.0589]], "relaxed_in": "r²SCAN+rVV10", "starting_structure": "a calculated one from the Alexandria database"}, "ground_state": {"method": "r²SCAN+rVV10", "program": "our DFT code", "energy_above_hull_meV_per_atom": 49, "magnetic_order": "antiferromagnetic"}, "notes_on_the_results": {"notes": ["Within 1.5 eV of the Fermi level the density of states, per eV and atom and averaged over about 0.1 eV, is highest (1.69) at −1.35 eV. Unaveraged, it is under 0.002, as in a gap or a very light band, from about +0.28 to +1.38 eV.", "The remaining notes are on the crystal's structure and ground state.", "The crystal's relaxation moved far from the starting structure.", "The ground state's Fermi level lies about 0.3 eV below a gap of about 1.1 eV, with 2 holes between them for every 24 atoms."]}, "run_times": {"this_property": ["Our DFT code, r²SCAN+rVV10 single point with density of states (24 atoms, 96 k-points, 480-point k-mesh for the density of states, spin-polarised): 18 min on 16 vCPUs (Intel Xeon)."]}}